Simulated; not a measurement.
{"formula": "ScNiCuZn", "space_group": "F-43m", "property": "relaxed structure and formation energy", "method": {"name": "r²SCAN", "program": "dft", "known_error": "On alloys and other crystals with few anions or none in our tests, it missed measured formation enthalpies by 0.05 eV per atom and volumes by 1.5% on average. Its competing phases and elements may have used any of our builds. Put on one zero, their energies agreed within 0.13 meV per atom in nine of ten, but about one magnetic run in fifty ended in another state."}, "notes": ["A learned potential took the relaxation's first steps, and DFT finished it. No distortion of lower symmetry was looked for, except any that an order of spins or orbitals brings, so the crystal may be unstable against one.", "The hull is built from a list of measured and predicted phases of these elements, in the same method. Most of those were relaxed by a learned potential and then loosely by DFT, which in a few left the potential's cell as it was.", "In our tests the cohesive energies of 22 transition metals missed by 0.4 eV per atom on average, and a compound carries its elements' errors in proportion.", "The states at the Fermi level are averaged over about 0.1 eV.", "The formation energy is relative to hcp Sc (ferromagnetic in r²SCAN, unlike the real metal; the moments lower that metal by about 40 meV per Sc atom), ferromagnetic fcc Ni, fcc Cu and hcp Zn.", "Our list of phases has no other structure of this formula, so none was compared."], "values": {"formation_energy_eV_per_atom": -0.314, "energy_above_hull_meV_per_atom": 66, "cohesive_energy_eV_per_atom": 3.83, "band_gap_eV": 0.0, "states_at_fermi_level_per_eV_per_atom": 0.54, "unenhanced_sommerfeld_coefficient_mJ_per_K2_per_mol_of_atoms": 1.26, "density_g_per_cm3": 6.95, "volume_Å3_per_atom": 13.89, "magnetic_order": "none", "dimensions_of_bonding": 3, "is_polar": false, "nearest_neighbours_Å": {"Ni–Zn": 2.62, "Sc–Cu": 2.62, "Sc–Ni": 2.62}, "neighbours": {"Sc": "4 Ni at 2.62 Å, 4 Cu at 2.62 Å and 6 Zn at 3.03 Å", "Ni": "4 Sc at 2.62 Å, 4 Zn at 2.62 Å and 6 Cu at 3.03 Å", "Cu": "4 Sc at 2.62 Å, 4 Zn at 2.62 Å and 6 Ni at 3.03 Å", "Zn": "4 Ni at 2.62 Å, 4 Cu at 2.62 Å and 6 Sc at 3.03 Å"}, "lowest_mixture_of_other_formulas": [{"formula": "ScNiZn", "space_group": "Cmcm", "share_of_atoms": 0.341, "formation_energy_eV_per_atom": -0.48, "structure_is_by_analogy": true}, {"formula": "Sc2Cu7Zn3", "space_group": "Cm", "share_of_atoms": 0.273, "formation_energy_eV_per_atom": -0.251, "structure_is_from": "our own calculations"}, {"formula": "Sc3Ni6Zn2", "space_group": "Im-3m", "share_of_atoms": 0.25, "formation_energy_eV_per_atom": -0.463, "structure_is_from": "Alexandria"}, {"formula": "ScCu4Zn", "space_group": "F-43m", "share_of_atoms": 0.136, "formation_energy_eV_per_atom": -0.23, "structure_is_from": "OQMD"}], "energy_above_that_mixture_meV_per_atom": 66}, "structure": {"cell": {"a": 6.058}, "sites": [["Sc", "4a", 0, 0, 0], ["Ni", "4c", 0.25, 0.25, 0.25], ["Cu", "4d", 0.75, 0.75, 0.75], ["Zn", "4b", 0.5, 0.5, 0.5]], "relaxed_in": "r²SCAN", "before_relaxation": {"source": "a calculated one from the Open Quantum Materials Database", "space_group": "F-43m", "cell": {"a": 6.09}, "sites": [["Sc", "4a", 0, 0, 0], ["Ni", "4c", 0.25, 0.25, 0.25], ["Cu", "4d", 0.75, 0.75, 0.75], ["Zn", "4b", 0.5, 0.5, 0.5]]}}, "notes_on_the_results": {"notes": ["No lower state came from starting with parallel or opposed spins."]}, "run_times": {"relaxation_and_ground_state": ["The learned potential PET-OMat, first guess at the structure, which DFT may not use (4 atoms): 11 s on 4 vCPUs (AMD EPYC).", "r²SCAN single point, 7 runs: from 6 s (4 atoms, 8×8×8 k-mesh, spin-polarised, light settings) to 25 s (8 atoms, 256 k-points, spin-polarised, light settings) on 4 vCPUs, summing to 76 s.", "r²SCAN relaxation, 2 runs (4 atoms): 7 s (9×9×9 k-mesh, 5 steps) and 35 s (16×16×16 k-mesh, 4 steps) on 4 vCPUs.", "r²SCAN single point with band energies (4 atoms, 9×9×9 k-mesh, bands at 132 k-points): 13 s on 4 vCPUs (Intel Xeon).", "Together these used 9.5 vCPU-minutes."]}}